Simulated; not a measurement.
{"formula": "Ag3PS4", "space_group": "P-43n", "property": "electric field gradients and quadrupole couplings", "method": {"name": "r²SCAN", "program": "dft", "known_error": "In our tests on 74 crystals, 83 quadrupole couplings of various elements lay typically 10% from the measured ones, and within 25% four times in five, though small ones can be far off."}, "notes": ["The gradients are for atoms at rest. Vzz is the tensor's principal value of largest size. A coupling is the size of eQVzz/h, for the isotope's tabulated quadrupole moment Q (Stone, IAEA, INDC(NDS)-0833, 2021).", "The remaining notes are on the crystal's structure and ground state.", "r²SCAN puts Cu's and Ag's filled d levels too high, so such a compound's gap is typically 0.6 to 1.1 eV too narrow, and can close."], "values": {"sites": {"Ag": {"Vzz_1e21_V_per_m2": 13.4, "asymmetry": 0.0}, "P": {"Vzz_1e21_V_per_m2": 0.0}, "S": {"Vzz_1e21_V_per_m2": 17.7, "asymmetry": 0.0, "Vzz_axis": "along ⟨111⟩ (towards a neighbouring P)", "isotope": "33S", "quadrupole_coupling_size_MHz": 29.8, "highest_NQR_line_MHz": 14.9}}}, "structure": {"cell": {"a": 6.926}, "sites": [["Ag", "6c", 0.25, 0.5, 0], ["P", "2a", 0, 0, 0], ["S", "8e", 0.1718, 0.1718, 0.1718]], "relaxed_in": "r²SCAN", "starting_structure": "a calculated one from the Open Quantum Materials Database"}, "ground_state": {"method": "r²SCAN", "program": "dft", "energy_above_hull_meV_per_atom": 27, "magnetic_order": "none"}, "notes_on_the_results": {"notes": ["Among the atoms of S, Vzz lies along 4 different directions.", "By Löwdin's projections, S's p orbital along the axis of Vzz holds 1.19 electrons, and the two across it 1.75 each on average. These counts move charge from anions to cations, so they compare only between sites with like neighbours, and to about 0.03 electron. In our tests such counts followed large changes of a gradient, but not always those of about 10%.", "The remaining notes are on the crystal's structure and ground state.", "The crystal lies 27 meV per atom above another structure of this formula, a measured one (COD 1510028) in space group Pmn2_1."]}, "run_times": {"this_property": ["r²SCAN single point with electric field gradients (16 atoms, 128 k-points): 13 s on 4 vCPUs (AMD EPYC).", "r²SCAN single point (16 atoms, 128 k-points): 23 s on 4 vCPUs (AMD EPYC).", "Together these used 2.4 vCPU-minutes."]}}